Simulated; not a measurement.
{"formula": "CsCdScSe3", "space_group": "P2_1/m", "property": "refractive index and optical absorption", "method": {"name": "r²SCAN+rVV10 by independent particles, moved to HSE06's gap, without excitons, local fields, phonons or spin–orbit coupling", "program": "dft", "known_error": "In our tests on 54 crystals with direct gaps over 1.2 eV, it missed the refractive index measured below the gap by 3% on average, while Abbe numbers were about a quarter too high, and absorption near the edge was often only half the measured."}, "notes": ["The onsets share the error of HSE06's gap. In our tests on 150 semiconductors to which it gave 1 to 4 eV, HSE06 missed the measured gap by 0.3 eV on average, and was up to about 1 eV too narrow in ionic ones.", "The remaining notes are on the crystal's structure and ground state.", "The gap in r²SCAN+rVV10 is typically 20 to 30% too narrow, by our tests."], "caution": "Some of these results are doubtful; see the notes after them.", "structure": {"cell": {"a": 9.13, "b": 4.105, "c": 10.36, "beta": 111.99}, "sites": [["Cs", "2e", 0.2333, 0.25, 0.2555], ["Cd", "2e", 0.0813, 0.25, 0.6176], ["Sc", "2e", 0.6679, 0.25, 0.1248], ["Se", "2e", 0.1275, 0.25, 0.8782], ["Se", "2e", 0.5191, 0.25, 0.8549], ["Se", "2e", 0.7685, 0.25, 0.4389]], "relaxed_in": "r²SCAN+rVV10", "starting_structure": "a calculated one from the Alexandria database"}, "values": {"refractive_index_at_long_wavelengths": 2.37, "electronic_permittivity": 5.61, "refractive_index_at_589_nm": 2.56, "refractive_index_at_589_nm_by_polarisation": {"at 29° from a": 2.39, "along b": 2.59, "at 51° from c": 2.68}, "birefringence_at_long_wavelengths": 0.183, "birefringence_at_589_nm": 0.289, "abbe_number": null, "onset_of_direct_absorption_at_1_per_μm_eV": 2.93, "onset_above_band_gap_eV": 0.25, "onset_of_direct_absorption_at_10_per_μm_eV": 3.17, "direct_absorption_at_589_nm_per_μm": 0, "efficiency_of_an_ideal_solar_cell_0.5_μm_thick_by_direct_absorption_percent": 5.3}, "ground_state": {"method": "r²SCAN+rVV10", "program": "dft", "energy_above_hull_meV_per_atom": 42, "magnetic_order": "none"}, "notes_on_the_results": {"notes": ["Every transition is moved up by 0.61 eV, which makes the least direct gap 2.68 eV, as in HSE06. That is also its band gap.", "The transition across r²SCAN+rVV10's least direct gap, at Γ, is forbidden or nearly so: its Kane energy 2|p|²/m is under 0.01 eV. The first transition at that point whose mean Kane energy is 1 eV or more lies 0.22 eV higher.", "Some polarisation reaches 1 per μm at 2.90 eV, and at 3.17 eV all of them do, a spread of 0.27 eV. The first polarisation lies at 51° from a and the last at 33° from c, 86° apart.", "Up to 10 eV, the mean ε₂, smoothed by 0.1 eV, has peaks of 6.0 at 3.5 eV and 7.9 at 5.6 eV.", "The mean index rises by 0.1925 from 656 to 486 nm, for an Abbe number of 8.1, which doesn't count, since the crystal absorbs at or near those wavelengths.", "Sunlight (AM1.5G) offers 4.2 mA/cm² above the band gap of 2.68 eV, of which a film 500 nm thick on a mirror, with no reflection at its front, absorbs 2.4. With only the radiative loss of a perfect absorber with that gap, a film's efficiency would be 5.3%.", "Spin–orbit coupling, which is left out, narrows the least direct gap by 0.12 eV, and may move the onsets by as much."]}, "run_times": {"this_property": ["HSE06 single point with band energies (12 atoms, 36 k-points, bands at 6 k-points): 27 s on 16 vCPUs (Intel Xeon).", "r²SCAN+rVV10 single point with independent-particle optics (12 atoms, 48 k-points, 162 bands, k·p interpolation between the k-points): 1.8 min on 4 vCPUs (Intel Xeon).", "r²SCAN+rVV10 single point with independent-particle optics (12 atoms, 48 k-points, 1 k-point for the optics, 33 empty bands): 51 s on 4 vCPUs (Intel Xeon).", "Together these used 18 vCPU-minutes."]}}